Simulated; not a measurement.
{"film": "amorphous SiO₂", "guest": "Cr", "charge": "+1", "method": "Plane-wave PAW DFT in our DFT code, at Γ, in fixed periodic cells with one added atom of the guest. Many starts were proposed by a learned potential, and r²SCAN found every structure here, with a cutoff of 330 eV, coarse grids and a held total spin. Energies are single points at those structures, with a free spin and the program's search for lower electronic states, in r²SCAN, r²SCAN+rVV10 and PBEsol at 570 eV, and in HSE06 and DD-PBE0 at 510 eV. (The cutoffs are smooth, and the program's warnings quote their upper ends, 10% higher.) Another method may prefer another site, spin or path than r²SCAN's. DD-PBE0 is PBE0 with 1/ε∞ of exact exchange, here 0.47. A full shell with a wide gap was tested for a magnetic state only in r²SCAN. There is no spin–orbit coupling, and no thermal or zero-point term. A cell's highest filled and lowest empty Kohn–Sham levels are given where they lie at the guest, shifted for its images, which can put them outside the gap.", "cells": "The film is modelled by 6 periodic cells, with no surface, which were chosen from 12 for a low energy, a wide gap and few dangling bonds. First the learned potential PET-MAD-S 1.6 quenched them from the melt at a median rate of about 80 K/ps, with springs to keep hot anions from pairing. r²SCAN, in an earlier build of our DFT code, then aged each by keeping whichever of over 100 local disturbances lowered it, and r²SCAN+rVV10 relaxed it to zero stress. This record uses 4 of them.", "check_against_measurements": "This missed its check. In SiO₂, r²SCAN's barriers of Na⁺ and Cu⁺ are 32% and 19% under those from transit times in thermal oxide: 0.66 eV (Stagg, Appl. Phys. Lett., 1977) and 0.93 ± 0.2 eV (Shacham-Diamand et al., J. Electrochem. Soc., 1993, where the charge is our assumption). Ag⁺'s and Cs⁺'s are 56% and 35% under measurements that may include an ion's injection or its release from a trap.", "known_errors": "Cells' barriers scatter by a median 21% of their mean. A missed chain leaves a barrier too high, and a missed site too low. Searched twice as hard from another seed, 11 barriers under 2.8 eV moved by a mean of 7% (37% at worst). Higher ones are usually too high: 11 moved by a mean of 12% (39% at worst), mostly downwards. The RPA, at r²SCAN's structures, differed from 113 full shells' barriers by a mean of 4%, and VASP's r²SCAN from 14 barriers by 1%. In cells four times as large, 9 barriers at charge +1 moved by a mean of 1.4%, and 3 other saddles weren't found again. Real films have rarer and deeper traps, and other defects, than a few small cells do.", "film_alone": {"atoms_in_a_cell": {"O": 72, "Si": 36}, "density_g_per_cm3": 2.24, "r²SCAN_permittivity_at_Γ_as_a_median_of_three_cells": {"static": 3.82, "optical": 2.14}, "gap_at_Γ_eV": {"r²SCAN": 6.39, "r²SCAN+rVV10": 6.27, "PBEsol": 5.66, "HSE06": 7.5, "DD-PBE0": 10.58}}, "definitions": "A cell's barrier is the highest top on the lowest chain of hops found that takes the guest from its lowest site to a site at least 10 Å away, and counts from the lowest site. The search, in r²SCAN, pulled the guest from the low sites in many directions, ran elastic bands between some of them, converged the saddles that mattered, and relaxed to both sides of each. The other methods were run only at the first site and r²SCAN's one or two highest tops, so they can miss their own highest. It's that atom's own barrier, with no field and no other defect. The charge is the whole cell's, and the barrier has no correction for its images. The film's strain energy is that of its atoms as they stand, with the guest taken away, over the untouched film. Its lasting change compares the last site with the first, each emptied and relaxed. Two of the film's atoms count as bonded up to 0.33 Å over their covalent radii's sum, unless both are Si, Ge, B or P and they share two or more N, O or C neighbours. A bond is listed as broken or made only if their distance also changes by over 0.5 Å, and a metal's contacts with metals, Si or Ge aren't listed.", "this_charge's_mean_energy_over_the_stablest_at_mid-gap_eV": {"r²SCAN": 0.0, "HSE06": 0.0}, "mean_barrier_eV": {"r²SCAN": 0.62, "r²SCAN+rVV10": 0.64, "PBEsol": 0.66, "HSE06": 0.58, "DD-PBE0": 0.56}, "methods_spread_percent_of_r²SCAN's": 16, "methods_agree_on_the_cells'_order": false, "rates": {"about": "log₁₀ of the rate a second of such a move, from each method's mean barrier, with an assumed prefactor of 10¹³ a second, no field, and the film and the charge unchanged. An error of 0.2 eV is 1.5 powers of ten at 400 °C.", "100 °C": {"r²SCAN": 4.6, "r²SCAN+rVV10": 4.4, "PBEsol": 4.1, "HSE06": 5.2, "DD-PBE0": 5.4, "r²SCAN's_slowest_and_fastest_cells": [3.4, 6.6]}, "400 °C": {"r²SCAN": 8.4, "r²SCAN+rVV10": 8.2, "PBEsol": 8.1, "HSE06": 8.7, "DD-PBE0": 8.8, "r²SCAN's_slowest_and_fastest_cells": [7.7, 9.4]}}, "by_cell": {"cell 1": {"search": "249 pulls and 30 bands met 55 sites and 25 converged saddles, in 6,510 force calls, of which the last 3,896 gained little or nothing.", "barrier_eV": {"r²SCAN": 0.47, "r²SCAN+rVV10": 0.52, "PBEsol": 0.54, "HSE06": 0.37, "DD-PBE0": 0.33}, "r²SCAN": {"lowest_site": {"film's_bonds_changed": "none", "neighbours_Å": "O 2.17, O 2.19", "guest's_Bader_charge_e": 0.93, "cell's_moment_μB": 5.0, "guest's_Hirshfeld_moment_μB": 4.57, "highest_filled_level": {"over_the_film's_valence_edge_eV": 2.8, "share_on_the_guest": 0.83}, "film's_strain_energy_eV": 0.45, "atoms_within_3.6_Å_of_the_guest_xyz": "O -1.81 -1.10 -0.44; O 2.13 0.39 0.30; O 0.17 2.24 -1.51; O 0.92 0.29 2.55; Si -1.28 -2.55 -0.99; O -0.04 -3.04 -0.08; O -1.67 0.18 2.54; Si 2.39 0.10 1.91; O 2.16 0.76 -2.25; Si -3.22 -0.23 -0.78; Si 0.85 1.54 -2.83; Si 3.11 0.92 -0.94; O -2.69 0.75 -1.93; O -0.34 0.58 -3.35; O -0.71 -2.37 -2.49; Si -0.39 0.32 3.53; O -3.50 0.46 0.63"}, "highest_top": {"distance_from_the_lowest_site_Å": 4.1, "film's_bonds_changed_since_then": "none", "neighbours_Å": "O 2.29, O 2.36, O 2.44, O 2.61", "guest's_Bader_charge_e": 0.93, "cell's_moment_μB": 5.0, "guest's_Hirshfeld_moment_μB": 4.7, "highest_filled_level": {"over_the_film's_valence_edge_eV": 2.98, "share_on_the_guest": 0.91}, "lowest_empty_level": {"over_the_film's_valence_edge_eV": 4.25, "share_on_the_guest": 0.56}, "film's_strain_energy_eV": 0.49, "atoms_within_3.6_Å_of_the_guest_xyz": "O -1.32 1.81 0.50; O -1.54 -1.31 -1.21; O -1.65 -1.20 1.33; O 1.10 1.80 1.54; Si -1.98 -2.21 0.09; Si -0.13 2.78 1.08"}, "hops": [{"top_eV": 0.35, "neighbours_at_the_top_Å": "O 2.09, O 2.21, O 2.53", "next_site_eV": 0.08, "neighbours_there_Å": "O 2.09, O 2.13, O 2.52", "guest_moves_Å": 2.9, "film's_largest_move_Å": 0.2, "lesser_sites_passed": 1}, {"top_eV": 0.47, "neighbours_at_the_top_Å": "O 2.29, O 2.36, O 2.44, O 2.61", "next_site_eV": 0.16, "neighbours_there_Å": "O 2.11, O 2.20, O 2.60", "guest_moves_Å": 3.3, "film's_largest_move_Å": 0.2}, {"top_eV": 0.35, "top_is": "the highest point of a pull or a band, as no saddle converged", "neighbours_at_the_top_Å": "O 2.13, O 2.23", "next_site_eV": 0.15, "neighbours_there_Å": "O 2.08, O 2.16, O 2.43", "guest_moves_Å": 3.3, "film's_largest_move_Å": 0.3, "lesser_sites_passed": 3}, {"top_eV": 0.4, "neighbours_at_the_top_Å": "O 2.16, O 2.30, O 2.48, O 2.50", "next_site_eV": 0.2, "neighbours_there_Å": "O 2.14, O 2.19, O 2.41", "guest_moves_Å": 2.6, "film's_largest_move_Å": 0.3, "lesser_sites_passed": 1}, {"top_eV": 0.35, "neighbours_at_the_top_Å": "O 2.12, O 2.51, O 2.52", "next_site_eV": 0.21, "neighbours_there_Å": "O 2.15, O 2.16", "guest_moves_Å": 2.9, "film's_largest_move_Å": 0.3, "lesser_sites_passed": 2}, {"top_eV": 0.34, "neighbours_at_the_top_Å": "O 2.11, O 2.34, O 2.47", "next_site_eV": 0.13, "neighbours_there_Å": "O 2.14, O 2.15, O 2.50", "guest_moves_Å": 2.9, "film's_largest_move_Å": 0.4, "lesser_sites_passed": 1}], "film's_bonds_changed_at_the_end": "none", "lasting_change_in_the_film_eV": 0.0}}, "cell 2": {"search": "186 pulls and 17 bands met 43 sites and 12 converged saddles, in 4,478 force calls, until nothing was left to try.", "barrier_eV": {"r²SCAN": 0.62, "r²SCAN+rVV10": 0.64, "PBEsol": 0.63, "HSE06": 0.61, "DD-PBE0": 0.59}, "r²SCAN": {"lowest_site": {"film's_bonds_changed": "none", "neighbours_Å": "O 2.12, O 2.12", "guest's_Bader_charge_e": 0.9, "cell's_moment_μB": 5.0, "guest's_Hirshfeld_moment_μB": 4.66, "highest_filled_level": {"over_the_film's_valence_edge_eV": 2.08, "share_on_the_guest": 0.85}, "film's_strain_energy_eV": 0.49, "atoms_within_3.6_Å_of_the_guest_xyz": "O -1.54 1.45 0.15; O 1.69 -1.26 -0.17; O -0.15 -2.82 -1.06; O -2.83 -0.42 -1.08; Si -2.81 1.16 -0.88; O 0.43 3.15 0.03; Si 2.91 -0.91 0.94; Si -1.07 2.99 0.58; Si 1.46 -2.72 -0.94; O 3.00 0.71 1.02"}, "highest_top": {"distance_from_the_lowest_site_Å": 1.7, "film's_bonds_changed_since_then": "none", "neighbours_Å": "O 2.16", "guest's_Bader_charge_e": 0.92, "cell's_moment_μB": 5.0, "guest's_Hirshfeld_moment_μB": 4.71, "highest_filled_level": {"over_the_film's_valence_edge_eV": 2.16, "share_on_the_guest": 0.89}, "lowest_empty_level": {"over_the_film's_valence_edge_eV": 4.19, "share_on_the_guest": 0.57}, "film's_strain_energy_eV": 0.49, "atoms_within_3.6_Å_of_the_guest_xyz": "O 0.77 -1.85 0.82; O 0.29 2.39 -1.21; O -0.58 2.34 1.21; O 1.98 0.05 2.17; Si 0.60 2.94 0.28; O -2.64 0.79 1.37; O 1.97 2.28 0.78; Si 1.89 -1.57 2.05; O 1.93 0.97 -2.54; Si 0.43 -3.34 0.13; Si 2.91 1.26 1.58; Si -2.10 2.27 1.77"}, "hops": [{"top_eV": 0.62, "neighbours_at_the_top_Å": "O 2.16", "next_site_eV": 0.03, "neighbours_there_Å": "O 2.12, O 2.19", "guest_moves_Å": 3.2, "film's_largest_move_Å": 0.5}, {"top_eV": 0.41, "neighbours_at_the_top_Å": "O 2.29, O 2.30", "next_site_eV": 0.25, "neighbours_there_Å": "O 2.21, O 2.22, O 2.57, O 2.60", "guest_moves_Å": 1.7, "film's_largest_move_Å": 0.8}, {"top_eV": 0.56, "neighbours_at_the_top_Å": "O 2.24, O 2.26, O 2.27, O 2.27, O 2.51", "next_site_eV": 0.33, "neighbours_there_Å": "O 2.06, O 2.14, O 2.50, O 2.62, O 2.65", "guest_moves_Å": 2.9, "film's_largest_move_Å": 0.4}, {"top_eV": 0.45, "neighbours_at_the_top_Å": "O 2.19, O 2.42, O 2.44", "next_site_eV": 0.22, "neighbours_there_Å": "O 2.05, O 2.13, O 2.45", "guest_moves_Å": 1.8, "film's_largest_move_Å": 0.2}, {"top_eV": 0.44, "neighbours_at_the_top_Å": "O 2.35, O 2.50, O 2.52", "next_site_eV": 0.34, "neighbours_there_Å": "O 2.35, O 2.39, O 2.50, O 2.54", "guest_moves_Å": 2.2, "film's_largest_move_Å": 0.2}, {"top_eV": 0.58, "neighbours_at_the_top_Å": "O 2.06, O 2.11, O 2.55", "next_site_eV": 0.17, "neighbours_there_Å": "O 2.11, O 2.20, O 2.57, O 2.63", "guest_moves_Å": 3.8, "film's_largest_move_Å": 0.2}], "film's_bonds_changed_at_the_end": "none", "lasting_change_in_the_film_eV": 0.0}}, "cell 3": {"search": "312 pulls and 12 bands met 66 sites and 14 converged saddles, in 7,227 force calls, of which the last 3,635 gained little or nothing.", "barrier_eV": {"r²SCAN": 0.71, "r²SCAN+rVV10": 0.69, "PBEsol": 0.66, "HSE06": 0.75, "DD-PBE0": 0.76}, "r²SCAN": {"lowest_site": {"film's_bonds_changed": "none", "neighbours_Å": "O 2.09, O 2.11, O 2.37", "guest's_Bader_charge_e": 0.93, "cell's_moment_μB": 5.0, "guest's_Hirshfeld_moment_μB": 4.55, "highest_filled_level": {"over_the_film's_valence_edge_eV": 3.16, "share_on_the_guest": 0.81}, "film's_strain_energy_eV": 0.47, "atoms_within_3.6_Å_of_the_guest_xyz": "O -1.36 -1.57 0.30; O 1.27 1.67 0.22; O -0.14 0.36 -2.34; O 2.44 -0.13 1.60; Si -1.71 -1.41 1.95; O -0.51 -0.78 2.83; Si 2.58 1.41 1.20; Si 1.01 2.96 -0.78; O -2.16 -1.17 -2.20; Si -2.47 -1.99 -0.89; O -0.58 3.25 -0.71; Si 1.20 1.05 -3.01; O -2.91 -0.38 1.88; Si -1.46 -0.16 -3.21"}, "highest_top": {"distance_from_the_lowest_site_Å": 5.8, "film's_bonds_changed_since_then": "none", "neighbours_Å": "O 2.07, O 2.13, O 2.44, O 2.48", "guest's_Bader_charge_e": 0.92, "cell's_moment_μB": 5.0, "guest's_Hirshfeld_moment_μB": 4.51, "highest_filled_level": {"over_the_film's_valence_edge_eV": 2.97, "share_on_the_guest": 0.84}, "film's_strain_energy_eV": 0.68, "atoms_within_3.6_Å_of_the_guest_xyz": "O 1.40 -0.33 -1.49; O -2.09 -0.04 0.40; O -0.62 1.76 1.56; O 0.85 -2.33 -0.05; Si -2.14 1.45 1.09; Si 1.72 -1.95 -1.37; O 0.32 2.00 -2.33; Si 1.38 0.83 -2.68; Si -2.94 -1.44 0.58; O -0.82 -0.57 3.22; Si 0.62 2.32 2.49; O 1.78 2.64 1.43; O -2.58 2.41 -0.10; Si 1.30 -3.05 1.34"}, "hops": [{"top_eV": 0.51, "neighbours_at_the_top_Å": "O 2.23, O 2.49, O 2.65", "next_site_eV": 0.23, "neighbours_there_Å": "O 2.18, O 2.20, O 2.55", "guest_moves_Å": 2.8, "film's_largest_move_Å": 0.3, "lesser_sites_passed": 1}, {"top_eV": 0.71, "neighbours_at_the_top_Å": "O 2.07, O 2.13, O 2.44, O 2.48", "next_site_eV": 0.53, "neighbours_there_Å": "O 2.05, O 2.11, O 2.54", "guest_moves_Å": 4.1, "film's_largest_move_Å": 0.3, "lesser_sites_passed": 3}, {"top_eV": 0.64, "neighbours_at_the_top_Å": "O 2.06, O 2.29, O 2.31", "next_site_eV": 0.17, "neighbours_there_Å": "O 2.10, O 2.13", "guest_moves_Å": 3.2, "film's_largest_move_Å": 0.2, "lesser_sites_passed": 1}, {"top_eV": 0.43, "neighbours_at_the_top_Å": "O 2.22, O 2.56, O 2.62, O 2.63", "next_site_eV": 0.19, "neighbours_there_Å": "O 2.19, O 2.20", "guest_moves_Å": 2.2, "film's_largest_move_Å": 0.4, "lesser_sites_passed": 1}], "film's_bonds_changed_at_the_end": "none", "lasting_change_in_the_film_eV": 0.0}}, "cell 4": {"search": "119 pulls and 18 bands met 45 sites and 12 converged saddles, in 3,483 force calls, until nothing was left to try.", "barrier_eV": {"r²SCAN": 0.68, "r²SCAN+rVV10": 0.71, "PBEsol": 0.8, "HSE06": 0.57, "DD-PBE0": 0.56}, "r²SCAN": {"lowest_site": {"film's_bonds_changed": "none", "neighbours_Å": "O 2.08, O 2.08", "guest's_Bader_charge_e": 0.9, "cell's_moment_μB": 5.0, "guest's_Hirshfeld_moment_μB": 4.6, "highest_filled_level": {"over_the_film's_valence_edge_eV": 2.43, "share_on_the_guest": 0.83}, "film's_strain_energy_eV": 0.47, "atoms_within_3.6_Å_of_the_guest_xyz": "O -1.36 -0.67 -1.42; O 1.31 0.96 1.30; O -0.83 2.31 1.19; O -2.76 0.78 0.19; Si 0.74 2.54 1.46; Si -0.61 -1.55 -2.61; Si -2.90 -0.01 -1.24; Si 2.58 0.15 2.02; O 0.86 -1.01 -3.00; O -0.71 1.80 -2.76; Si -2.45 2.20 0.98; O 3.02 -1.16 1.17; O 2.84 -1.43 -1.38; O 1.66 2.34 -2.03"}, "highest_top": {"distance_from_the_lowest_site_Å": 3.8, "film's_bonds_changed_since_then": "none", "neighbours_Å": "O 2.11", "guest's_Bader_charge_e": 0.92, "cell's_moment_μB": 5.0, "guest's_Hirshfeld_moment_μB": 4.78, "highest_filled_level": {"over_the_film's_valence_edge_eV": 1.56, "share_on_the_guest": 0.9}, "lowest_empty_level": {"over_the_film's_valence_edge_eV": 3.51, "share_on_the_guest": 0.68}, "film's_strain_energy_eV": 0.38, "atoms_within_3.6_Å_of_the_guest_xyz": "O -2.05 0.40 -0.30; O 3.12 0.28 -0.14; Si -2.59 1.94 0.04; O -1.95 2.21 1.48; O 2.53 -1.47 1.57; Si -3.19 -0.62 -0.95; O -2.38 -1.66 -1.88; O -1.08 -2.44 2.28; O -1.36 -3.32 -0.24"}, "hops": [{"top_eV": 0.68, "neighbours_at_the_top_Å": "O 2.11", "next_site_eV": 0.17, "neighbours_there_Å": "O 2.10, O 2.12", "guest_moves_Å": 5.8, "film's_largest_move_Å": 0.1, "lesser_sites_passed": 2}, {"top_eV": 0.63, "neighbours_at_the_top_Å": "O 2.25, O 2.63", "next_site_eV": 0.2, "neighbours_there_Å": "O 2.27, O 2.34", "guest_moves_Å": 5.8, "film's_largest_move_Å": 0.1, "lesser_sites_passed": 3}], "film's_bonds_changed_at_the_end": "none", "lasting_change_in_the_film_eV": 0.0}}}, "run_times": ["further relaxations at one charge, in r²SCAN at the searches' cutoff, in our DFT code, 4 runs (109 atoms): 114 to 137 s each on one H100.", "a stretch of the search for hops, in r²SCAN at the searches' cutoff, in our DFT code, 4 runs (109 atoms): 785 to 1,446 s each on one H100.", "single points in r²SCAN, with the search for lower states, in our DFT code, 11 runs (108 to 109 atoms): 127 to 922 s each on 8 vCPUs (AMD EPYC 9755).", "single points in r²SCAN, then r²SCAN+rVV10, then PBEsol, with the search for lower states, in our DFT code, 12 runs (109 atoms): 178 to 276 s each on 8 vCPUs (AMD EPYC 9755).", "single points in HSE06, then DD-PBE0, with the search for lower states, in our DFT code, 12 runs (109 atoms): 28 to 56 s each on one H100.", "relaxations of the film with the guest taken out, in r²SCAN at the searches' cutoff, in our DFT code, 4 runs (108 atoms): 100 to 129 s each on 4 vCPUs (AMD EPYC 9755)."]}